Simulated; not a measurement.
{"formula": "La5Sb3Br", "space_group": "P6_3/mcm", "property": "relaxed structure and formation energy", "method": {"name": "r²SCAN+rVV10", "program": "dft", "known_error": "On compounds with a large volume per atom in our tests, it missed measured formation enthalpies by 0.06 eV per atom and volumes by 1.7% on average. Its competing phases and elements may have used one too. Put on one zero, their energies agreed within 0.13 meV per atom in nine of ten, but about one magnetic run in fifty ended in another state."}, "notes": ["A learned potential took the relaxation's first steps, and DFT finished it. No distortion of lower symmetry was looked for, except any that an order of spins or orbitals brings, so the crystal may be unstable against one.", "The values with spin–orbit coupling rest on a further run, with no atom moved. All the others leave it out.", "The hull is built from a list of measured and predicted phases of these elements, in the same method. Most of those were relaxed by a learned potential and then loosely by DFT, which in a few left the potential's cell as it was.", "The states at the Fermi level are averaged over about 0.1 eV.", "A label such as La1 counts that element's sites, in the structure's order.", "Our list of phases has no other structure of this formula, so none was compared."], "structure": {"cell": {"a": 9.639, "c": 6.756}, "sites": [["La", "4d", "1/3", "2/3", 0], ["La", "6g", 0.2756, 0, 0.25], ["Sb", "6g", 0.6181, 0, 0.25], ["Br", "2b", 0, 0, 0]], "relaxed_in": "r²SCAN+rVV10", "before_relaxation": {"source": "a calculated one from the Materials Project", "space_group": "P6_3/mcm", "cell": {"a": 9.67, "c": 6.819}, "sites": [["La", "4d", "1/3", "2/3", 0], ["La", "6g", 0.2753, 0, 0.25], ["Sb", "6g", 0.6174, 0, 0.25], ["Br", "2b", 0, 0, 0]]}}, "values": {"formation_energy_eV_per_atom": -1.458, "energy_above_hull_meV_per_atom": 0, "cohesive_energy_eV_per_atom": 4.9, "band_gap_eV": 0.0, "states_at_fermi_level_per_eV_per_atom": 0.58, "unenhanced_sommerfeld_coefficient_mJ_per_K2_per_mol_of_atoms": 1.38, "density_g_per_cm3": 6.96, "volume_Å3_per_atom": 30.2, "magnetic_order": "none", "list_of_orders": [{"order": "parallel spins (0.1 μB on La)", "energy_meV_per_magnetic_atom": -7.9}, {"order": "spins opposed in all of the La1–La1 pairs at 5.57 Å (0.2 μB on La)", "energy_meV_per_magnetic_atom": -7.6}, {"order": "no moments", "energy_meV_per_magnetic_atom": 0}], "formation_energy_with_spin_orbit_eV_per_atom": -1.459, "band_gap_with_spin_orbit_eV": 0.0, "states_at_fermi_level_with_spin_orbit_per_eV_per_atom": 0.59, "dimensions_of_bonding": 3, "is_polar": false, "nearest_neighbours_Å": {"La–Br": 3.15, "La–Sb": 3.29, "La–La": 3.38}, "neighbours": {"La1": "8 La (2 at 3.38 and 6 at 3.91 Å) and 6 Sb at 3.45 Å", "La2": "2 Br at 3.15 Å, 5 Sb (2 at 3.29, 1 at 3.30 and 2 at 3.53 Å) and 4 La at 3.91 Å", "Sb": "9 La at 3.29 to 3.53 Å", "Br": "6 La at 3.15 Å [BrLa₆ octahedron, angles 86 to 94°]"}, "lowest_mixture_of_other_formulas": [{"formula": "La6Sb5Br", "space_group": "C2/m", "share_of_atoms": 0.533, "formation_energy_eV_per_atom": -1.578, "structure_is_from": "Alexandria"}, {"formula": "La2Sb", "space_group": "I4/mmm", "share_of_atoms": 0.333, "formation_energy_eV_per_atom": -1.091, "structure_is_from": "the Materials Project"}, {"formula": "LaBr", "space_group": "P6_3/mmc", "share_of_atoms": 0.133, "formation_energy_eV_per_atom": -1.605, "structure_is_by_analogy": true}], "energy_above_that_mixture_meV_per_atom": -39}, "notes_on_the_results": {"notes": ["The formation energy is relative to double hcp La, rhombohedral Sb and solid Br₂.", "The relaxed crystal is itself among the listed phases, one from the Materials Project, and the Materials Project or the COD lists a sample in its space group.", "This is the lowest state found from 15 collinear starts. The list's distances and energies, per magnetic atom, are from rougher runs with fewer k-points, on the structure relaxed from parallel spins. With the full k-points, and relaxed only where that promised a gain, the lowest of them loses its moments. The atoms that count as magnetic here are 2/5 of the La."]}, "run_times": {"relaxation_and_ground_state": ["r²SCAN+rVV10 single point, 2 runs (18 atoms): 25 s (96 k-points, light settings) and 42 s (36 k-points, spin-polarised) on 4 vCPUs (AMD EPYC).", "r²SCAN+rVV10 single point, 22 runs: from 19 s (18 atoms, 96 k-points, spin-polarised, light settings) to 2.0 min (18 atoms, 200 k-points, spin-polarised) on 16 vCPUs (AMD EPYC), summing to 17 min.", "r²SCAN+rVV10 relaxation, 2 runs (18 atoms, 96 k-points): 22 s (5 steps) and 45 s (spin-polarised, 4 steps) on 16 vCPUs (AMD EPYC).", "r²SCAN+rVV10 single point with band energies (18 atoms, 96 k-points, bands at 68 k-points): 34 s on 16 vCPUs (AMD EPYC).", "r²SCAN+rVV10 single point with density of states (18 atoms, 45 k-points, 360-point k-mesh for the density of states): 19 s on 16 vCPUs (AMD EPYC).", "r²SCAN+rVV10+SOC single point with density of states (18 atoms, 45 k-points, 360-point k-mesh for the density of states): 68 s on 16 vCPUs (AMD EPYC).", "Together these used 5.5 vCPU-hours."]}}